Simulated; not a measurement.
{"formula": "Fe(SeO3)F", "space_group": "P2_1/c", "property": "dielectric response", "method": {"name": "r²SCAN+U (U = 2.5 eV on Fe) finite displacements for the vibrations and the Born charges, by forces and Berry phases, and HSE06 perturbation theory for the electronic permittivity, at 0 K, in its magnetic order", "program": "dft", "known_error": "In our tests of this method on magnetic insulators in which HSE06 gave a value, most of them with a U, the electronic permittivity was typically 5% from the measured one (12 crystals, whose mean errors reached 10%), and the static one typically 7% (15, many measured at room temperature, whose mean errors reached 21%)."}, "notes": ["Perturbation theory here doesn't take r²SCAN with spin, so the electronic permittivity is HSE06's, on the same structure.", "The indices and the reflectance, at normal incidence, hold well below the gap and above the vibrations, and the polarisability is by Clausius and Mossotti's relation. A single permittivity is a mean over directions, and the single index and the reflectance follow from the mean electronic permittivity. The principal indices are listed lowest first, and the birefringence is their spread.", "Tensors have x along a and y in the plane of a and b, and a Born tensor is that of the atom at its site's listed position, with a row for each direction of the field. An element's sites are numbered in the structure's order.", "The listed frequencies are harmonic, at Γ and transverse, with each degenerate set given once. Stability away from Γ wasn't calculated.", "The remaining notes are on the crystal's structure and ground state.", "In our tests on oxides, the gap in r²SCAN with a U missed measured ones by 0.5 eV on average, and was about as often too wide as too narrow.", "r²SCAN+U can choose the wrong magnetic order, or give one to a crystal that really has none."], "values": {"static_permittivity": 10.5, "electronic_permittivity": 3.76, "ionic_permittivity": 6.73, "refractive_index": 1.94, "principal_refractive_indices": [1.832, 1.944, 2.036], "birefringence": 0.204, "reflectance_below_the_gap": 0.102, "electronic_polarisability_Å3_per_formula_unit": 8.87, "static_permittivity_tensor": [[9.6, 0, -1.09], [0, 8.5, 0], [-1.09, 0, 13.4]], "electronic_permittivity_tensor": [[3.81, 0, -0.11], [0, 3.35, 0], [-0.11, 0, 4.11]], "born_charges_e": [{"site": "Fe", "mean": 3.99, "tensor": [[3.65, 0.04, 0.37], [0.61, 3.79, -0.02], [-0.14, -0.18, 4.52]]}, {"site": "Se", "mean": 3.34, "tensor": [[3.75, -1.0, -0.68], [-0.76, 2.39, -0.85], [-0.12, -0.46, 3.87]]}, {"site": "O1", "mean": -1.82, "tensor": [[-1.15, -0.22, -0.1], [-0.07, -1.05, 0.88], [-0.41, 0.1, -3.26]]}, {"site": "O2", "mean": -2.18, "tensor": [[-2.54, -0.93, 1.15], [-0.26, -1.51, -0.17], [1.38, 0.17, -2.51]]}, {"site": "O3", "mean": -1.91, "tensor": [[-2.55, 1.87, -0.47], [1.1, -1.92, 0.24], [-0.46, 0.4, -1.26]]}, {"site": "F", "mean": -1.41, "tensor": [[-1.16, 0.09, -0.27], [0.09, -1.71, 0.43], [-0.24, 0.54, -1.37]]}], "infrared_active_frequencies_cm-1": [63, 71, 124, 141, 146, 167, 190, 214, 217, 222, 226, 237, 247, 267, 293, 295, 302, 336, 361, 399, 403, 424, 425, 446, 466, 539, 548, 580, 641, 703, 753, 834, 835], "permittivity_that_each_adds": [0.32, 0.01, 0.01, 0.24, 0.2, 0.06, 0.03, 0.09, 0.12, 0.39, 0.12, 0.17, 0.52, 0.0, 0.91, 0.05, 0.58, 0.53, 0.03, 0.08, 0.25, 0.02, 0.12, 0.31, 0.12, 0.18, 0.13, 0.71, 0.0, 0.08, 0.28, 0.02, 0.03], "other_optical_frequencies_cm-1": [90, 95, 110, 114, 128, 144, 153, 162, 176, 181, 183, 223, 224, 242, 257, 285, 291, 295, 341, 342, 345, 356, 398, 407, 432, 443, 477, 479, 518, 542, 657, 663, 703, 825, 839, 846], "highest_polar_longitudinal_frequency_cm-1": 862}, "structure": {"cell": {"a": 5.009, "b": 5.191, "c": 12.386, "beta": 105.5}, "sites": [["Fe", "4e", 0.1179, 0.2456, 0.0727], ["Se", "4e", 0.3184, 0.1437, 0.335], ["O", "4e", 0.0897, 0.0774, 0.21], ["O", "4e", 0.1127, 0.0612, 0.4243], ["O", "4e", 0.4823, 0.1255, 0.6522], ["F", "4e", 0.2371, 0.5644, 0.5075]], "relaxed_in": "r²SCAN+U (U = 2.5 eV on Fe)", "starting_structure": "a measured one from the Crystallography Open Database"}, "ground_state": {"method": "r²SCAN+U", "program": "dft", "energy_above_hull_meV_per_atom": 0, "magnetic_order": "antiferromagnetic"}, "notes_on_the_results": {"notes": ["Of the 6.73 that the ions add to the mean permittivity, 0.91 comes from the vibration at 293 cm⁻¹ (kinetic energy 82% O), 0.71 from that at 580 cm⁻¹ (83% O and 15% Se) and 0.58 from that at 302 cm⁻¹ (36% Fe, 35% O and 19% Se). The lowest vibration that adds 0.1 or more is at 63 cm⁻¹ (38% Se, 30% Fe, 21% O and 11% F), and adds 0.32. The polar vibrations' mean frequency, weighted by what each adds and taken over inverse squares, is 201 cm⁻¹.", "The lowest optical vibration's kinetic energy is 38% Se, 30% Fe, 21% O and 11% F, and the highest one's 89% O and 10% Se.", "The structure's symmetry forbids piezoelectricity.", "For comparison, the crystal was relaxed again and calculated wholly in PBEsol, with a U of 3.5 eV on Fe. Its volume there is 0.8% smaller. That gives a mean electronic permittivity of 4.78 and a static one of 13.0, with the lowest vibration at 60 cm⁻¹. That relaxation, and any run in PBEsol with phonons or Berry phases, count in this record's times, but not in its values."]}, "run_times": {"this_property": ["r²SCAN+U finite-difference Γ-point phonons with their ground state (48 atoms, 30 k-points, spin-polarised): 1.8 h on 16 vCPUs (AMD EPYC).", "r²SCAN+U single point with Berry-phase polarisation, 37 runs (48 atoms, 54 k-points, spin-polarised): 7.8 to 18 min each on 16 vCPUs (AMD EPYC), summing to 8.3 h.", "HSE06 single point (48 atoms, 8 k-points, spin-polarised): 78 s on 16 vCPUs (AMD EPYC).", "HSE06 DFPT permittivity and Born charges with their ground state (48 atoms, 8 k-points, spin-polarised): 41 min on 32 vCPUs (AMD EPYC).", "PBEsol+U single point, 2 runs (48 atoms, spin-polarised): 16 s (18 k-points) and 39 s (60 k-points) on 16 vCPUs (AMD EPYC).", "PBEsol+U relaxation (48 atoms, 18 k-points, spin-polarised, 7 steps): 36 s on 16 vCPUs (AMD EPYC).", "PBEsol+U single point with band energies, 2 runs (48 atoms, 60 k-points, spin-polarised): 51 s (bands at 24 k-points) and 59 s (bands at 56 k-points) on 16 vCPUs (AMD EPYC).", "PBEsol+U DFPT Γ-point phonons, permittivity and Born charges with their ground state (48 atoms, 30 k-points, 48-point k-mesh for the field's response in a reduced basis, spin-polarised): 2.2 h on 32 vCPUs (AMD EPYC).", "Together these used 255 vCPU-hours."]}}